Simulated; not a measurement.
{"material": "ZrS₂ on Mo₀.₇₅W₀.₂₅Te₂", "family": "stacked monolayers of transition-metal dichalcogenides", "design": {"first": "Mo0.75W0.25Te2", "second": "ZrS2"}, "what": "The band offsets of one monolayer on another. The barrier for an electron is the second sheet's conduction edge less the first's, and for a hole the first's valence edge less the second's. Where a sheet's two faces are of different elements, the one named last faces the other sheet. A polar sheet's free structure may be given either way up. No sheet's stability was tested. Structures are Cartesian, in Å.", "method": "Each free sheet is relaxed in r²SCAN+rVV10 within its structure type, after a rough relaxation in PBEsol. Its band edges against the vacuum are HSE06's, with r²SCAN's shift by spin–orbit coupling. A slightly strained common cell, relaxed in r²SCAN+rVV10, adds the dipole that joining makes. It stands for a twisted or incommensurate stack, on which the spacing and binding depend. The sheets' mixing of states and screening of each other are left out, as are excitons, and an alloy is one ordered cell. All is in VASP, without spin polarisation.", "check_against_measurements": {"summary": "Five measured barriers for electrons, all between dichalcogenides of Mo, W or Pt, were missed by 0.07 eV on average, and the difference between two that share a sheet by 0.13 eV, against 0.29 for predicting no change. Three are differences of excitons' energies that neglect their binding, so are probably too small (Baranowski 2017, Catanzaro 2023, Zhao 2024), one is converted from a valence offset (Li 2021, with Goryca 2019's gaps), and the only one from tunnelling spectra was missed by 0.26 eV (Zhang 2025). No polar sheet, no sheet of Zr, Hf or Pd, and no gap or binding energy was checked.", "properties": {"barrier for electrons": {"bar": "missed, with only five measured junctions and four independent changes, where it asks for six of each (their error in a change was 0.13 eV, against 0.29 for predicting none)", "least_change_taken_as_resolved": "0.3 eV"}}, "failed": {"barrier for holes": "an error in a change of 1.12 eV, against a bar of 0.35 and 1.07 for predicting no change, mostly through three doubtful measurements among nine"}}, "warnings": ["The telluride alloy is in its prismatic form. Grown crystals with over about 8% of W are distorted semimetals instead (Rhodes et al., arXiv:1610.02480)."], "caution": "Some of these results are doubtful; see the notes after them.", "first": {"name": "Mo0.75W0.25Te2", "formula": "Mo3WTe8", "structure_type": "trigonal prisms, with the metals ordered in a 2×2 cell", "edges_against_the_facing_vacuum_eV": {"r2SCAN": {"valence": -4.986, "conduction": -3.826}, "HSE06": {"valence": -5.167, "conduction": -3.675}, "HSE06_with_spin_orbit_shift": {"valence": -5.002, "conduction": -3.675}}, "edges_in_this_cell's_zone": ["K", "K"], "gap_eV": 1.328, "least_direct_gap_eV": 1.328, "vacuum_rise_from_far_to_facing_side_eV": 0.0, "before_relaxing": {"symbols": ["Te", "Mo", "Te", "Te", "Mo", "Te", "Te", "Mo", "Te", "Te", "W", "Te"], "cell": [[7.1788, 0.0, 0.0], [-3.5894, 6.217023, 0.0], [0.0, 0.0, 17.58497]], "positions": [[0.0, 2.072341, 7.0], [0.0, 0.0, 8.792485], [0.0, 2.072341, 10.58497], [-1.7947, 5.180853, 7.0], [-1.7947, 3.108512, 8.792485], [-1.7947, 5.180853, 10.58497], [3.5894, 2.072341, 7.0], [3.5894, 0.0, 8.792485], [3.5894, 2.072341, 10.58497], [1.7947, 5.180853, 7.0], [1.7947, 3.108512, 8.792485], [1.7947, 5.180853, 10.58497]]}, "relaxed": {"symbols": ["Te", "Mo", "Te", "Te", "Mo", "Te", "Te", "Mo", "Te", "Te", "W", "Te"], "cell": [[7.085791, 0.0, 0.0], [-3.542896, 6.136475, 0.0], [0.0, 0.0, 17.594649]], "positions": [[-0.000804, 2.045028, 7.001864], [-3.540286, 6.134969, 8.797324], [-0.000804, 2.045028, 10.592785], [-1.771448, 5.113729, 7.0], [-1.771448, 3.071251, 8.797324], [-1.771448, 5.113729, 10.594649], [3.543699, 2.045028, 7.001864], [-0.00261, 6.134969, 8.797324], [3.543699, 2.045028, 10.592785], [1.771448, 5.114657, 7.001864], [1.771448, 3.068238, 8.797324], [1.771448, 5.114657, 10.592785]]}}, "second": {"name": "ZrS2", "formula": "ZrS2", "structure_type": "octahedra, like CdI₂", "edges_against_the_facing_vacuum_eV": {"r2SCAN": {"valence": -6.782, "conduction": -5.244}, "HSE06": {"valence": -7.099, "conduction": -5.074}, "HSE06_with_spin_orbit_shift": {"valence": -7.056, "conduction": -5.076}}, "edges_in_this_cell's_zone": ["Γ", "M"], "gap_eV": 1.981, "least_direct_gap_eV": 2.562, "vacuum_rise_from_far_to_facing_side_eV": -0.0, "before_relaxing": {"symbols": ["S", "Zr", "S"], "cell": [[3.6751, 0.0, 0.0], [-1.83755, 3.18273, 0.0], [0.0, 0.0, 16.900193]], "positions": [[-0.0, 2.12182, 7.0], [0.0, 0.0, 8.450097], [1.83755, 1.06091, 9.900193]]}, "relaxed": {"symbols": ["S", "Zr", "S"], "cell": [[3.678316, 0.0, 0.0], [-1.839158, 3.185515, 0.0], [0.0, 0.0, 16.88292]], "positions": [[-0.0, 2.123677, 7.0], [-0.0, 0.0, 8.44146], [1.839158, 1.061838, 9.88292]]}}, "alignment": "type II or III, which this method doesn't settle. In the free sheets the conduction edge of ZrS₂ is 0.07 eV below the valence edge of Mo₀.₇₅W₀.₂₅Te₂, and with the dipole it is 0.16 eV above", "barriers_from_first_into_second_eV": {"electron": -1.166, "hole": 1.819}, "stack": {"principal_strains": [[-0.0094, -0.0094], [0.0097, 0.0097]], "spacing_A": 3.586, "rigid_binding_meV_per_A2": 15.81, "rise_of_second_sheet_by_the_dipole_eV": 0.235, "before_relaxing": {"symbols": ["Te", "Mo", "Te", "Te", "Mo", "Te", "Te", "Mo", "Te", "Te", "W", "Te", "Te", "Mo", "Te", "Te", "Mo", "Te", "Te", "Mo", "Te", "Te", "W", "Te", "Te", "Mo", "Te", "Te", "Mo", "Te", "Te", "Mo", "Te", "Te", "W", "Te", "Te", "Mo", "Te", "Te", "Mo", "Te", "Te", "Mo", "Te", "Te", "W", "Te", "Te", "Mo", "Te", "Te", "Mo", "Te", "Te", "Mo", "Te", "Te", "W", "Te", "Te", "Mo", "Te", "Te", "Mo", "Te", "Te", "Mo", "Te", "Te", "W", "Te", "Te", "Mo", "Te", "Te", "Mo", "Te", "Te", "Mo", "Te", "Te", "W", "Te", "S", "Zr", "S", "S", "Zr", "S", "S", "Zr", "S", "S", "Zr", "S", "S", "Zr", "S", "S", "Zr", "S", "S", "Zr", "S", "S", "Zr", "S", "S", "Zr", "S", "S", "Zr", "S", "S", "Zr", "S", "S", "Zr", "S", "S", "Zr", "S", "S", "Zr", "S", "S", "Zr", "S", "S", "Zr", "S", "S", "Zr", "S", "S", "Zr", "S", "S", "Zr", "S", "S", "Zr", "S", "S", "Zr", "S", "S", "Zr", "S", "S", "Zr", "S", "S", "Zr", "S", "S", "Zr", "S"], "cell": [[18.570262, 0.0, 0.0], [9.285132, 16.082319, 0.0], [0.0, 0.0, 23.969569]], "positions": [[20.560534, 11.103763, 7.001864], [17.244791, 6.895243, 8.797324], [20.560534, 11.103763, 10.592785], [17.907038, 8.806984, 7.0], [19.893778, 9.189332, 8.797324], [17.907038, 8.806984, 10.594649], [19.89701, 14.551538, 7.001864], [16.582545, 10.336377, 8.797324], [19.89701, 14.551538, 10.592785], [17.242912, 12.253022, 7.001864], [19.233485, 12.636108, 8.797324], [17.242912, 12.253022, 10.592785], [15.254745, 6.508815, 7.001864], [11.939002, 2.300295, 8.797324], [15.254745, 6.508815, 10.592785], [12.601249, 4.212036, 7.0], [14.587989, 4.594384, 8.797324], [12.601249, 4.212036, 10.594649], [14.591221, 9.95659, 7.001864], [11.276755, 5.741429, 8.797324], [14.591221, 9.95659, 10.592785], [11.937123, 7.658074, 7.001864], [13.927696, 8.04116, 8.797324], [11.937123, 7.658074, 10.592785], [9.948956, 1.913867, 7.001864], [15.918344, 13.787665, 8.797324], [9.948956, 1.913867, 10.592785], [16.580592, 15.699406, 7.0], [18.567331, 16.081754, 8.797324], [16.580592, 15.699406, 10.594649], [9.285432, 5.361641, 7.001864], [5.970966, 1.146481, 8.797324], [9.285432, 5.361641, 10.592785], [6.631334, 3.063126, 7.001864], [8.621907, 3.446212, 8.797324], [6.631334, 3.063126, 10.592785], [13.928298, 13.401237, 7.001864], [10.612555, 9.192717, 8.797324], [13.928298, 13.401237, 10.592785], [11.274802, 11.104458, 7.0], [13.261542, 11.486806, 8.797324], [11.274802, 11.104458, 10.594649], [3.979642, 0.766693, 7.001864], [9.950308, 12.633851, 8.797324], [3.979642, 0.766693, 10.592785], [10.610676, 14.550496, 7.001864], [12.601249, 14.933582, 8.797324], [10.610676, 14.550496, 10.592785], [8.622509, 8.806289, 7.001864], [5.306766, 4.597769, 8.797324], [8.622509, 8.806289, 10.592785], [5.969013, 6.50951, 7.0], [7.955753, 6.891858, 8.797324], [5.969013, 6.50951, 10.594649], [7.958985, 12.254064, 7.001864], [4.644519, 8.038903, 8.797324], [7.958985, 12.254064, 10.592785], [23.875148, 9.955548, 7.001864], [7.29546, 10.338634, 8.797324], [23.875148, 9.955548, 10.592785], [3.31672, 4.211341, 7.001864], [18.571238, 0.002821, 8.797324], [3.31672, 4.211341, 10.592785], [19.233485, 1.914562, 7.0], [2.649963, 2.29691, 8.797324], [19.233485, 1.914562, 10.594649], [21.223457, 7.659115, 7.001864], [17.908991, 3.443955, 8.797324], [21.223457, 7.659115, 10.592785], [18.569359, 5.3606, 7.001864], [20.559932, 5.743686, 8.797324], [18.569359, 5.3606, 10.592785], [25.866324, 15.698711, 7.001864], [22.55058, 11.490191, 8.797324], [25.866324, 15.698711, 10.592785], [23.212828, 13.401932, 7.0], [25.199567, 13.78428, 8.797324], [23.212828, 13.401932, 10.594649], [15.917668, 3.064167, 7.001864], [21.888334, 14.931325, 8.797324], [15.917668, 3.064167, 10.592785], [13.26357, 0.765652, 7.001864], [15.254143, 1.148737, 8.797324], [13.26357, 0.765652, 10.592785], [9.595132, 11.9637, 16.969569], [7.738105, 13.035855, 15.528109], [7.738105, 10.891546, 14.086649], [13.309184, 11.9637, 16.969569], [11.452158, 13.035855, 15.528109], [11.452157, 10.891546, 14.086649], [17.023236, 11.9637, 16.969569], [15.16621, 13.035855, 15.528109], [15.166209, 10.891546, 14.086649], [20.737289, 11.9637, 16.969569], [18.880262, 13.035855, 15.528109], [18.880262, 10.891546, 14.086649], [24.451341, 11.9637, 16.969569], [22.594314, 13.035855, 15.528109], [22.594314, 10.891546, 14.086649], [7.738105, 8.747236, 16.969569], [5.881079, 9.819391, 15.528109], [5.881079, 7.675082, 14.086649], [11.452158, 8.747236, 16.969569], [9.595131, 9.819391, 15.528109], [9.595131, 7.675082, 14.086649], [15.16621, 8.747236, 16.969569], [13.309184, 9.819391, 15.528109], [13.309183, 7.675082, 14.086649], [18.880262, 8.747236, 16.969569], [17.023236, 9.819391, 15.528109], [17.023235, 7.675082, 14.086649], [22.594315, 8.747236, 16.969569], [20.737288, 9.819391, 15.528109], [20.737288, 7.675082, 14.086649], [5.881079, 5.530773, 16.969569], [4.024053, 6.602927, 15.528109], [4.024052, 4.458618, 14.086649], [9.595131, 5.530773, 16.969569], [7.738105, 6.602927, 15.528109], [7.738105, 4.458618, 14.086649], [13.309184, 5.530773, 16.969569], [11.452157, 6.602927, 15.528109], [11.452157, 4.458618, 14.086649], [17.023236, 5.530773, 16.969569], [15.16621, 6.602927, 15.528109], [15.166209, 4.458618, 14.086649], [20.737288, 5.530773, 16.969569], [18.880262, 6.602927, 15.528109], [18.880261, 4.458618, 14.086649], [4.024053, 2.314309, 16.969569], [2.167026, 3.386464, 15.528109], [2.167026, 1.242155, 14.086649], [7.738105, 2.314309, 16.969569], [5.881079, 3.386464, 15.528109], [5.881078, 1.242155, 14.086649], [11.452157, 2.314309, 16.969569], [9.595131, 3.386464, 15.528109], [9.595131, 1.242155, 14.086649], [15.16621, 2.314309, 16.969569], [13.309183, 3.386464, 15.528109], [13.309183, 1.242155, 14.086649], [18.880262, 2.314309, 16.969569], [17.023236, 3.386464, 15.528109], [17.023235, 1.242155, 14.086649], [11.452158, 15.180164, 16.969569], [0.31, 0.17, 15.528109], [9.595131, 14.10801, 14.086649], [15.16621, 15.180164, 16.969569], [4.024052, 0.17, 15.528109], [13.309183, 14.10801, 14.086649], [18.880263, 15.180164, 16.969569], [7.738105, 0.17, 15.528109], [17.023236, 14.10801, 14.086649], [22.594315, 15.180164, 16.969569], [11.452157, 0.17, 15.528109], [20.737288, 14.10801, 14.086649], [26.308367, 15.180164, 16.969569], [15.166209, 0.17, 15.528109], [24.45134, 14.10801, 14.086649]]}, "relaxed": {"symbols": ["Te", "Mo", "Te", "Te", "Mo", "Te", "Te", "Mo", "Te", "Te", "W", "Te", "Te", "Mo", "Te", "Te", "Mo", "Te", "Te", "Mo", "Te", "Te", "W", "Te", "Te", "Mo", "Te", "Te", "Mo", "Te", "Te", "Mo", "Te", "Te", "W", "Te", "Te", "Mo", "Te", "Te", "Mo", "Te", "Te", "Mo", "Te", "Te", "W", "Te", "Te", "Mo", "Te", "Te", "Mo", "Te", "Te", "Mo", "Te", "Te", "W", "Te", "Te", "Mo", "Te", "Te", "Mo", "Te", "Te", "Mo", "Te", "Te", "W", "Te", "Te", "Mo", "Te", "Te", "Mo", "Te", "Te", "Mo", "Te", "Te", "W", "Te", "S", "Zr", "S", "S", "Zr", "S", "S", "Zr", "S", "S", "Zr", "S", "S", "Zr", "S", "S", "Zr", "S", "S", "Zr", "S", "S", "Zr", "S", "S", "Zr", "S", "S", "Zr", "S", "S", "Zr", "S", "S", "Zr", "S", "S", "Zr", "S", "S", "Zr", "S", "S", "Zr", "S", "S", "Zr", "S", "S", "Zr", "S", "S", "Zr", "S", "S", "Zr", "S", "S", "Zr", "S", "S", "Zr", "S", "S", "Zr", "S", "S", "Zr", "S", "S", "Zr", "S", "S", "Zr", "S"], "cell": [[18.570262, 0.0, 0.0], [9.285132, 16.082319, 0.0], [0.0, 0.0, 24.065508]], "positions": [[20.561367, 11.1031, 7.003429], [17.243229, 6.897751, 8.811559], [20.563761, 11.103352, 10.625746], [17.907083, 8.80736, 7.000942], [19.89405, 9.190663, 8.811631], [17.909073, 8.808931, 10.626193], [19.896776, 14.552412, 7.002875], [16.582613, 10.335717, 8.813207], [19.892613, 14.555705, 10.619127], [17.241856, 12.252627, 7.003904], [19.233332, 12.635704, 8.814085], [17.241298, 12.251742, 10.626818], [15.255515, 6.507729, 7.002644], [11.940624, 2.301465, 8.809207], [15.254701, 6.508099, 10.626423], [12.601602, 4.212475, 7.000535], [14.589547, 4.594584, 8.811792], [12.606964, 4.211131, 10.623453], [14.592003, 9.957091, 7.002851], [11.27777, 5.740776, 8.812977], [14.588872, 9.952454, 10.620612], [11.935501, 7.657556, 7.00297], [13.926296, 8.038196, 8.81135], [11.933123, 7.658032, 10.623352], [9.949616, 1.91344, 7.002613], [15.920221, 13.788469, 8.812491], [9.952262, 1.916843, 10.616596], [16.580347, 15.699456, 7.000679], [18.565258, 16.083427, 8.810528], [16.579944, 15.702757, 10.627276], [9.285853, 5.362951, 7.003906], [5.970771, 1.146305, 8.812079], [9.287823, 5.363389, 10.626592], [6.630211, 3.062688, 7.002974], [8.620554, 3.447436, 8.813016], [6.628605, 3.061233, 10.625666], [13.929663, 13.400308, 7.002685], [10.610984, 9.192354, 8.811021], [13.932698, 13.396646, 10.618201], [11.274539, 11.104405, 7.0], [13.26199, 11.485403, 8.809356], [11.273121, 11.106231, 10.613738], [3.980143, 0.76793, 7.002798], [9.949604, 12.635777, 8.81006], [3.981119, 0.766997, 10.62582], [10.609613, 14.550861, 7.003145], [12.603722, 14.93425, 8.811732], [10.614479, 14.552015, 10.62105], [8.622726, 8.805135, 7.003463], [5.306443, 4.59599, 8.811199], [8.620269, 8.808563, 10.62468], [5.96949, 6.509049, 7.000938], [7.955701, 6.891752, 8.813856], [5.968515, 6.504305, 10.623862], [7.959072, 12.255473, 7.002836], [4.647713, 8.038532, 8.810531], [7.959493, 12.259085, 10.623396], [23.874188, 9.955348, 7.00278], [7.294957, 10.340248, 8.812624], [23.876784, 9.954122, 10.6251], [3.317377, 4.209776, 7.002368], [18.571307, 0.003559, 8.813811], [3.313249, 4.20834, 10.61643], [19.23316, 1.914409, 7.00141], [2.64869, 2.29477, 8.811939], [19.231755, 1.916179, 10.628145], [21.224158, 7.660727, 7.002391], [17.908642, 3.444152, 8.812697], [21.228113, 7.660455, 10.613418], [18.567592, 5.36042, 7.002681], [20.559373, 5.743595, 8.809361], [18.565897, 5.365883, 10.618417], [25.867494, 15.697574, 7.00357], [22.551383, 11.489309, 8.81217], [25.866805, 15.695154, 10.626007], [23.212804, 13.401502, 7.000687], [25.19804, 13.784004, 8.812363], [23.209503, 13.399234, 10.625772], [15.918364, 3.065009, 7.003279], [21.887161, 14.928716, 8.80994], [15.918271, 3.063589, 10.624935], [13.262733, 0.764948, 7.0024], [15.255613, 1.147443, 8.812378], [13.26157, 0.761483, 10.613393], [9.593466, 11.962937, 17.063546], [7.737938, 13.03715, 15.637008], [7.737962, 10.886849, 14.206816], [13.309918, 11.964125, 17.064905], [11.452816, 13.036219, 15.64042], [11.453819, 10.889881, 14.219621], [17.024119, 11.965596, 17.064274], [15.167165, 13.03536, 15.639216], [15.169497, 10.89594, 14.209373], [20.737992, 11.962278, 17.065508], [18.879776, 13.035745, 15.638231], [18.877747, 10.891459, 14.204298], [24.451473, 11.96286, 17.063581], [22.59346, 13.034688, 15.639465], [22.591828, 10.893544, 14.206061], [7.738722, 8.747414, 17.065488], [5.88147, 9.818283, 15.638926], [5.880043, 7.6786, 14.208004], [11.452672, 8.744585, 17.06496], [9.595098, 9.81906, 15.638895], [9.597238, 7.672614, 14.204446], [15.165605, 8.747482, 17.063812], [13.308317, 9.818436, 15.63984], [13.311577, 7.676883, 14.207402], [18.87925, 8.748175, 17.064078], [17.023141, 9.820373, 15.638332], [17.022819, 7.672335, 14.207713], [22.594511, 8.747777, 17.064983], [20.737761, 9.819771, 15.638834], [20.733685, 7.675501, 14.217456], [5.882249, 5.532094, 17.064676], [4.024229, 6.602346, 15.640015], [4.02853, 4.461674, 14.213947], [9.594361, 5.531404, 17.065167], [7.738358, 6.602636, 15.637453], [7.738445, 4.459529, 14.2028], [13.309609, 5.530884, 17.065386], [11.45201, 6.602532, 15.638212], [11.447067, 4.460735, 14.208594], [17.022947, 5.530481, 17.064618], [15.165647, 6.603408, 15.639197], [15.164848, 4.459972, 14.204747], [20.737029, 5.530102, 17.065076], [18.880551, 6.604723, 15.640066], [18.881781, 4.454484, 14.210896], [4.02413, 2.313726, 17.064387], [2.164514, 3.386594, 15.639097], [2.167452, 1.241298, 14.205136], [7.736854, 2.313812, 17.065132], [5.880918, 3.386736, 15.63956], [5.882392, 1.241485, 14.20313], [11.451501, 2.315634, 17.064279], [9.594878, 3.388446, 15.639772], [9.593102, 1.236731, 14.213666], [15.167203, 2.315952, 17.063481], [13.311679, 3.387042, 15.639311], [13.308537, 1.245418, 14.217133], [18.88118, 2.313561, 17.063762], [17.023537, 3.386564, 15.637203], [17.024464, 1.244559, 14.202329], [11.451663, 15.181324, 17.064193], [0.311097, 0.170127, 15.634916], [9.592174, 14.106563, 14.207902], [15.167081, 15.181544, 17.064215], [4.025349, 0.169355, 15.638679], [13.305706, 14.110126, 14.212022], [18.879682, 15.179507, 17.064439], [7.738202, 0.170403, 15.638256], [17.023654, 14.106256, 14.206396], [22.594847, 15.180033, 17.063924], [11.450542, 0.169785, 15.640173], [20.740451, 14.105273, 14.211908], [26.307971, 15.18013, 17.062356], [15.165276, 0.169184, 15.635833], [24.45381, 14.109945, 14.204949]]}}, "notes_on_the_results": {"warnings": ["Whatever its alignment is said to be, the junction has next to no gap, by HSE06's or r²SCAN's edges or at the k-points of the strained stack. Electrons can then cross between the sheets, which the stack's coarse k-mesh counts badly, so the dipole, the barriers and the type of alignment are unreliable."]}, "run_times": ["r²SCAN+rVV10 relaxation of a free sheet in VASP, on 5×5 k-points (12 atoms): 1,678 s on 16 vCPUs (AMD EPYC).", "r²SCAN and HSE06 bands of a free sheet in VASP, on 6×6 k-points (12 atoms): 240 s on 60 vCPUs (AMD EPYC).", "r²SCAN bands of a free sheet with spin–orbit coupling in VASP, on 6×6 k-points (12 atoms): 184 s on 60 vCPUs (Intel Xeon).", "r²SCAN+rVV10 relaxation of a free sheet in VASP, on 9×9 k-points (3 atoms): 298 s on 16 vCPUs (Intel Xeon).", "r²SCAN and HSE06 bands of a free sheet in VASP, on 12×12 k-points (3 atoms): 104 s on 16 vCPUs (Intel Xeon).", "r²SCAN bands of a free sheet with spin–orbit coupling in VASP, on 24×24 k-points (3 atoms): 201 s on 16 vCPUs (AMD EPYC).", "r²SCAN+rVV10 search for the stack's spacing in VASP, on 2×2 k-points (159 atoms): 10,258 s on 60 vCPUs (AMD EPYC).", "r²SCAN+rVV10 relaxation of the stack in VASP, on 2×2 k-points (159 atoms): 10,967 s on 60 vCPUs (AMD EPYC).", "r²SCAN+rVV10 energy and dipole of the stack in VASP, on 2×2 k-points (159 atoms): 5,612 s on 60 vCPUs (Intel Xeon).", "r²SCAN+rVV10 energy and dipole of the stack's lower sheet in VASP, on 2×2 k-points (84 atoms): 2,225 s on 60 vCPUs (Intel Xeon).", "r²SCAN+rVV10 energy and dipole of the stack's upper sheet in VASP, on 2×2 k-points (75 atoms): 1,985 s on 60 vCPUs (AMD EPYC)."]}